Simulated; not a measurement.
{"formula": "NiPd2Se6", "space_group": "C2/m", "property": "band gap", "method": {"name": "HSE06, without phonons or spin–orbit coupling", "program": "dft", "known_error": "In our tests HSE06 closed several narrow gaps, of up to 0.3 eV, and an optical one of 0.75 eV. A zero can also be false where the real crystal has a lower symmetry."}, "notes": ["The calculation keeps the crystal's symmetry, so it could miss a gap that needs orbitals or charges to order, or atoms to pair."], "structure": {"cell": {"a": 11.263, "b": 3.611, "c": 11.816, "beta": 128.24}, "sites": [["Ni", "2a", 0, 0, 0], ["Pd", "4i", 0.3345, 0, 0.6704], ["Se", "4i", 0.0886, 0, 0.4192], ["Se", "4i", 0.2364, 0, 0.2355], ["Se", "4i", 0.4255, 0, 0.077]], "relaxed_in": "r²SCAN+rVV10", "starting_structure": "a calculated one from the Alexandria database"}, "values": {"band_gap_eV": 0.0}, "ground_state": {"method": "r²SCAN+rVV10", "program": "dft", "energy_above_hull_meV_per_atom": 41, "band_gap_eV": 0.0, "magnetic_order": "none"}, "notes_on_the_results": {"notes": ["The valence and conduction bands overlap, by at least 0.60 eV."]}, "run_times": {"this_property": ["HSE06 single point with band energies (9 atoms, 108 k-points, bands at 5 k-points): 42 s on 16 vCPUs (AMD EPYC).", "HSE06 single point (9 atoms, 108 k-points): 28 s on 16 vCPUs (AMD EPYC).", "Together these used 19 vCPU-minutes."]}}